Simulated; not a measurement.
{"formula": "AgTi4S8", "space_group": "R-3m", "property": "Bader charges", "method": {"name": "r²SCAN, with Bader's analysis of the density", "program": "our DFT code", "known_error": "In our tests on over 100 crystals, our DFT code's and VASP's mean charges of an element differed by 0.01 e in the median, and by about 0.3 e at most, in perchlorates, where our DFT code's match a calculation with all the electrons."}, "notes": ["A Bader charge is not an oxidation state: in a salt it's usually smaller, and in an alloy it also counts how the atoms share the space.", "Our own script averages the atoms' charges, and gives any maximum of the density on a bond between two like atoms of a non-metal or metalloid to those atoms.", "Electrons between the atoms, as in an electride, count as an atom's unless the density has a maximum there."], "caution": "The crystal's structure or ground state is in some doubt; see the notes after the results.", "values": {"mean_charges_e": {"Ag": 0.59, "Ti": 1.83, "S": -0.99}, "mean_basin_volumes_Å3": {"Ag": 19.2, "Ti": 8.8, "S": 26.5}}, "structure": {"cell": {"a": 6.859, "c": 19.723}, "sites": [["Ag", "3a", 0, 0, 0], ["Ti", "3b", 0, 0, 0.5], ["Ti", "9d", 0.5, 0, 0.5], ["S", "6c", 0, 0, 0.2382], ["S", "18h", 0.1663, 0.8337, 0.572]], "relaxed_in": "r²SCAN", "starting_structure": "a calculated one from the Alexandria database"}, "ground_state": {"method": "r²SCAN", "program": "our DFT code", "energy_above_hull_meV_per_atom": 24, "magnetic_order": "none"}, "notes_on_the_results": {"notes": ["The remaining notes are on the crystal's structure and ground state.", "Another structure of this formula, one built by analogy with a form of LiTi₄S₈, in space group C2/m, lies 24 meV per atom below the crystal."]}, "run_times": {"this_property": ["Our DFT code, r²SCAN single point with Bader charges (13 atoms, 7×7×7 k-mesh): 26 s on 4 vCPUs (AMD EPYC)."]}}